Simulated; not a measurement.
{"formula": "SrThN2", "space_group": "R-3m", "property": "relaxed structure and formation energy", "method": {"name": "r²SCAN", "program": "our DFT code", "known_error": "On compounds other than oxides and halides in our tests, it missed measured formation enthalpies by 0.06 eV per atom and volumes by 1.6% on average. Its competing phases and elements may have used any of our builds. Put on one zero, their energies agreed within 0.13 meV per atom in nine of ten, but about one magnetic run in fifty ended in another state."}, "notes": ["A learned potential took the relaxation's first steps, and DFT finished it. No distortion of lower symmetry was looked for, except any that an order of spins or orbitals brings, so the crystal may be unstable against one.", "The values with spin–orbit coupling rest on a further run, with no atom moved. All the others leave it out. In our tests on ThN and ThTe, the coupling raised the formation energy by 0.01 eV per atom in our DFT code, but by 0.06 and 0.03 in VASP.", "The hull is built from a list of measured and predicted phases of these elements, in the same method. Most of those were relaxed by a learned potential and then loosely by DFT, which in a few left the potential's cell as it was.", "In our tests the cohesive energies of Th to Cm missed by up to 1 eV per atom.", "The formation energy is relative to fcc Sr (ferromagnetic in r²SCAN, unlike the real metal; the moments lower that metal by about 8 meV per Sr atom), fcc Th and N₂ molecules.", "Thorium has no stable isotope, so this crystal is radioactive.", "The gap in r²SCAN is typically 20 to 30% too narrow, by our tests.", "With spin–orbit coupling a gap in r²SCAN is usually too narrow, so it needn't be nearer the real one than the gap without."], "caution": "Some of these results are doubtful; see the notes after them.", "structure": {"cell": {"a": 3.725, "c": 18.259}, "sites": [["Sr", "3a", 0, 0, 0], ["Th", "3b", 0, 0, 0.5], ["N", "6c", 0, 0, 0.2368]], "relaxed_in": "r²SCAN", "before_relaxation": {"source": "a calculated one, made by putting other elements into a structure from the Materials Project or the Crystallography Open Database and relaxing it with the learned potential PET-OMat", "space_group": "R-3m", "cell": {"a": 3.735, "c": 18.321}, "sites": [["Sr", "3a", 0, 0, 0], ["Th", "3b", 0, 0, 0.5], ["N", "6c", 0, 0, 0.2363]]}}, "values": {"formation_energy_eV_per_atom": -1.535, "energy_above_hull_meV_per_atom": 0, "cohesive_energy_eV_per_atom": 5.86, "band_gap_eV": 1.23, "gap_is_direct": true, "least_direct_gap_eV": 1.23, "density_g_per_cm3": 7.89, "volume_Å3_per_atom": 18.29, "magnetic_order": "none", "formation_energy_with_spin_orbit_eV_per_atom": -1.537, "band_gap_with_spin_orbit_eV": 0.95, "least_direct_gap_with_spin_orbit_eV": 0.95, "dimensions_of_bonding": 3, "is_polar": false, "nearest_neighbours_Å": {"Th–N": 2.5, "Sr–N": 2.78}, "neighbours": {"Sr": "6 N at 2.78 Å [SrN₆ octahedron, angles 84 to 96°]", "Th": "6 N at 2.50 Å, 6 Th at 3.73 Å and 6 Sr at 3.73 Å [ThN₆ octahedron, angles 84 to 96°]", "N": "3 Th at 2.50 Å and 3 Sr at 2.78 Å"}, "shortest_distances_of_other_pairs_Å": {"Sr–Sr": 3.73}, "lowest_mixture_of_other_formulas": [{"formula": "Th3N4", "space_group": "R-3m", "share_of_atoms": 0.583, "formation_energy_eV_per_atom": -1.84, "structure_is_from": "the Materials Project"}, {"formula": "Sr2N", "space_group": "R-3m", "share_of_atoms": 0.25, "formation_energy_eV_per_atom": -0.683, "structure_is_from": "the Materials Project"}, {"formula": "SrN", "space_group": "C2/m", "share_of_atoms": 0.167, "formation_energy_eV_per_atom": -0.679, "structure_is_from": "the Materials Project"}], "energy_above_that_mixture_meV_per_atom": -177}, "notes_on_the_results": {"notes": ["Through its 6 N, Sr shares edges with 6 Sr and 6 Th, and corners with 6 Th. Through its 6 N, Th shares edges with 6 Sr and 6 Th, and corners with 6 Sr.", "Learned potentials relaxed some other structures of this formula and put them higher, and DFT didn't calculate them, so one may still be lower. The nearest is in space group P6_3/mmc, and is estimated to lie about 20 meV per atom higher.", "The relaxed crystal is itself among the listed phases, one built by analogy with a form of SrCeN₂.", "No moments survive from a start with parallel spins.", "The band gap is direct, at the zone-boundary point k = (0, 0.5, 1). Here k is in the reciprocal axes of the conventional cell."]}, "run_times": {"relaxation_and_ground_state": ["The learned potential PET-MAD, first guess at the structure, which DFT may not use (4 atoms): 13 s on 4 vCPUs (AMD EPYC).", "Our DFT code, r²SCAN single point, 3 runs (4 atoms): from 3 s (108 k-points) to 4 s (500 k-points) on 4 vCPUs, summing to 11 s.", "Our DFT code, r²SCAN relaxation (4 atoms, 108 k-points, 6 steps): 6 s on 4 vCPUs (Intel Xeon 6975P-C).", "Our DFT code, r²SCAN single point with band energies, 2 runs (4 atoms, 108 k-points): 4 s (bands at 5 k-points) and 6 s (bands at 98 k-points) on 4 vCPUs (Intel Xeon).", "Our DFT code, r²SCAN+SOC single point with band energies, 2 runs (4 atoms, 108 k-points): 4 s (bands at 10 k-points) and 6 s (with a search for the band edges over many further k-points) on 4 vCPUs.", "Together these used 3.3 vCPU-minutes."]}}